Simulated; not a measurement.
{"formula": "Pt9Ga2Sn", "space_group": "P4/mmm", "property": "plasma frequency and Fermi velocity", "method": {"name": "r²SCAN", "program": "The DFT code and BoltzTraP2 26.3.1", "known_error": "In our tests on 28 metals, its plasma frequencies missed the measured ones by 13% in the median and were mostly too high, most of all in the magnets Fe and FeSn, at 1.7 and 2.6 times the measured."}, "notes": ["BoltzTraP2 interpolated the bands from 126 irreducible k-points. The sums over the Fermi surface are at 300 K, without spin–orbit coupling. The plasma frequency is Drude's, unscreened. All electrons are taken to have one mean free path λ, which isn't calculated. Correlations that make electrons heavier are left out."], "values": {"plasma_frequency_eV": 2.66, "rms_fermi_velocity_1e5_m_per_s": 2.83, "resistivity_times_mean_free_path_1e-16_ohm_m2": 21.2, "lowest_plasma_frequency_eV": 1.88, "highest_plasma_frequency_eV": 2.98, "resistivity_times_mean_free_path_along_best_axis_1e-16_ohm_m2": 17.5, "resistivity_times_mean_free_path_along_worst_axis_1e-16_ohm_m2": 36.5}, "structure": {"cell": {"a": 3.948, "c": 11.841}, "sites": [["Pt", "1a", 0, 0, 0], ["Pt", "2e", 0, 0.5, 0.5], ["Pt", "2g", 0, 0, 0.337], ["Pt", "4i", 0, 0.5, 0.1748], ["Ga", "2h", 0.5, 0.5, 0.3384], ["Sn", "1c", 0.5, 0.5, 0]], "relaxed_in": "r²SCAN", "starting_structure": "a calculated one from the Alexandria database"}, "ground_state": {"method": "r²SCAN", "program": "dft", "energy_above_hull_meV_per_atom": 8, "magnetic_order": "none"}, "notes_on_the_results": {"notes": ["The plasma frequency is 2.98 eV in the ab plane and 1.88 along c, with a root mean square of 2.66. On their own k-mesh, these sums have 0.52 states per eV and atom at the Fermi level.", "The resistivity times λ is 17.5 × 10⁻¹⁶ Ω m² in the ab plane and 36.5 along c, with a harmonic mean of 21.2."]}, "run_times": {"this_property": ["r²SCAN single point with band energies (12 atoms, 256 k-points, bands at 56 k-points): 20 s on 4 vCPUs (Intel Xeon).", "r²SCAN single point with band energies, 2 runs (12 atoms, 256 k-points): 11 s (bands at 126 k-points) and 19 s (bands at 320 k-points) on 16 vCPUs (AMD EPYC).", "BoltzTraP2, band interpolation and Boltzmann transport, 2 runs (12 atoms, 9 bands): 4 s (56 irreducible k-points) and 4 s (126 irreducible k-points) on 4 vCPUs (AMD EPYC).", "Together these used 9.9 vCPU-minutes."]}}